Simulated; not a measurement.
{"formula": "GaGeSe", "space_group": "R-3m", "property": "Seebeck coefficient against doping and temperature", "of": {"carriers": "electrons"}, "method": {"name": "Boltzmann equation at a constant relaxation time, on HSE06's bands with spin–orbit coupling, as our own script fitted them to its levels and r²SCAN's", "program": "The DFT code and BoltzTraP2 26.3.1", "known_error": "In our tests on 16 doped crystals with gaps under 1 eV in r²SCAN, it missed 66 measured coefficients by 20 μV/K in the median, and nine in ten by under 70. Our checks add no k-points between the lines that a note describes, so a value can occasionally be off by several times what they show, above all where many bands cross near an edge, as in a supercell."}, "notes": ["Each mass is that of one parabolic band with as many electrons and the same conductivity or Seebeck coefficient.", "The values without an axis are for grains of all orientations side by side.", "While one sign of carrier conducts, the coefficient depends on how the relaxation time changes with energy, and not on its length. The second set of values has scattering in proportion to the density of states, which in doped crystals missed measurements by more, nearly always falling short, and sometimes had the wrong sign.", "Doping only moves the Fermi level in the static crystal's bands, which is crude at 10²¹ per cm³. Phonon drag and polarons are left out, and whether the crystal can be so doped or so heated isn't calculated."], "caution": "Some of these results are doubtful; see the notes after them.", "values": {"net_doping_per_cm3": [1e+18, 1e+19, 1e+20, 1e+21], "seebeck_coefficient_microvolt_per_K": {"300 K": [-219, -75, -56, null], "600 K": [-312, -141, -103, null], "900 K": [-391, -217, -149, null]}, "seebeck_coefficient_with_scattering_by_density_of_states_microvolt_per_K": {"300 K": [-172, -40, 57, null], "600 K": [-252, -84, 32, null], "900 K": [-307, -125, 7, null]}, "seebeck_coefficient_by_axis_microvolt_per_K": {"a": {"300 K": [-221, -77, -59, null], "600 K": [-316, -146, -109, null], "900 K": [-398, -225, -157, null]}, "c": {"300 K": [-216, -71, -49, null], "600 K": [-305, -133, -90, null], "900 K": [-377, -201, -130, null]}}, "conductivity_over_relaxation_time_1e18_per_ohm_m_s": {"300 K": [0.23, 2.0, 13, null], "600 K": [0.21, 1.9, 13, null], "900 K": [0.18, 1.7, 12, null]}, "conductivity_over_relaxation_time_by_axis_1e18_per_ohm_m_s": {"a": {"300 K": [0.22, 2.0, 14, null], "600 K": [0.2, 1.9, 13, null], "900 K": [0.18, 1.7, 13, null]}, "c": {"300 K": [0.26, 2.1, 11, null], "600 K": [0.22, 2.0, 11, null], "900 K": [0.19, 1.7, 10, null]}}, "undoped_seebeck_coefficient_microvolt_per_K": {"600 K": -404, "900 K": -283}, "undoped_seebeck_coefficient_with_scattering_by_density_of_states_microvolt_per_K": {"600 K": -810, "900 K": -544}, "undoped_seebeck_coefficient_by_axis_microvolt_per_K": {"a": {"600 K": -437, "900 K": -301}, "c": {"600 K": -347, "900 K": -251}}, "undoped_conductivity_over_relaxation_time_1e18_per_ohm_m_s": {"600 K": 0.00024, "900 K": 0.011}, "undoped_conductivity_over_relaxation_time_by_axis_1e18_per_ohm_m_s": {"a": {"600 K": 0.00023, "900 K": 0.01}, "c": {"600 K": 0.00027, "900 K": 0.011}}, "undoped_carriers_of_each_sign_per_cm3": {"600 K": 870000000000000.0, "900 K": 4.3e+16}, "fermi_level_above_the_conduction_band_bottom_eV": {"300 K": [0.01, 0.13, 0.44, null], "600 K": [-0.05, 0.11, 0.4, null], "900 K": [-0.14, 0.06, 0.35, null]}, "conductivity_mass_in_electron_masses": {"300 K": [0.12, 0.14, 0.22, null], "600 K": [0.14, 0.15, 0.22, null], "900 K": [0.15, 0.17, 0.24, null]}, "seebeck_mass_in_electron_masses": {"300 K": [0.11, 0.12, 0.41, null], "600 K": [0.12, 0.13, 0.4, null], "900 K": [0.15, 0.17, 0.43, null]}, "highest_power_factor_over_relaxation_time_1e10_W_per_m_K2_s": {"300 K": 8.8, "600 K": 27, "900 K": 48}, "doping_at_that_power_factor_per_cm3": {"300 K": 2e+20, "600 K": 3e+20, "900 K": 3e+20}, "seebeck_coefficient_at_that_power_factor_microvolt_per_K": {"300 K": -63, "600 K": -101, "900 K": -126}, "with_a_coefficient_of_at_least_100_microvolt_per_K": {"highest_power_factor_over_relaxation_time_1e10_W_per_m_K2_s": {"300 K": 1.3}, "doping_at_that_power_factor_per_cm3": {"300 K": 3e+18}, "seebeck_coefficient_at_that_power_factor_microvolt_per_K": {"300 K": -134}}, "gap_of_these_bands_eV": 0.98}, "structure": {"cell": {"a": 3.865, "c": 33.489}, "sites": [["Ga", "6c", 0, 0, 0.2519], ["Ge", "6c", 0, 0, 0.1796], ["Se", "6c", 0, 0, 0.382]], "relaxed_in": "r²SCAN+rVV10", "starting_structure": "a calculated one, made by putting other elements into a structure from the Materials Project or the Crystallography Open Database and relaxing it with the learned potential PET-OMat"}, "ground_state": {"method": "r²SCAN+rVV10", "program": "dft", "energy_above_hull_meV_per_atom": 8, "magnetic_order": "none"}, "notes_on_the_results": {"notes": ["The bands are r²SCAN's, corrected by a fit to HSE06's own levels at 38 k-points. Near the edges the fit misses a point that is left out of it by about 3 meV, on average.", "The bands have a gap of 0.98 eV, against a gap of 0.64 eV in r²SCAN with spin–orbit coupling.", "Within 0.3 eV of their bottom, the conduction bands have minima at the zone-boundary point k = (0, 0, 1.5) (one valley). Here k is in the reciprocal axes of the conventional cell. Valleys with a barrier of under 15 meV between them count as one. Where two bands cross, the interpolation can make the crossing look like a valley.", "The sums count the calculated bands' states within 1.2 eV of the band edges, with BoltzTraP2's limit on the Fermi function's argument (fd._FD_XMAX) set to 60. For the second set, our script finds the mean squared velocity at each energy in bins of 0.005 meV, on up to eight randomly shifted k-meshes.", "BoltzTraP2 interpolated the bands from 334 k-points that symmetry leaves distinct, and misses further points near the edges by about 1 meV. The crystal's lattice planes lie up to 11.2 Å apart, so each k-point near a band edge was put on a line of 16 across the zone, at right angles to those planes. As a check, the sums were repeated with lines of half as many, and with a Fourier series that is smoother from one line to the next, each time with other random shifts. That changes the given tables of Seebeck coefficients and conductivities by 3% or less, with a coefficient's size taken as at least 86 μV/K and at most 500.", "The undoped values hang on the gap, and the coefficient above all on the assumption that electrons and holes have the same relaxation time. At 600 and 900 K they hold only for a perfect crystal, since a real one's defects can outnumber so few carriers. At 300 K so few carriers cross the gap that they aren't given.", "A null Seebeck coefficient at one doping is where the Fermi level would lie over 0.5 eV beyond the gap, which wasn't calculated.", "The highest power factor is sought among the dopings of 10¹⁷ to 10²¹ per cm³ that give the coefficient the carriers' own sign, and leave the Fermi level within 0.5 eV of the gap. At 300, 600 and 900 K it is still rising at one of those limits. At 300 K its coefficient is under 100 μV/K in size, so the carriers' own conduction of heat would leave a poor thermoelectric.", "The remaining notes are on the crystal's structure and ground state.", "At its size, the gap in r²SCAN+rVV10 is typically 20 to 40% too narrow, by our tests, and can be under half the real one."]}, "run_times": {"this_property": ["r²SCAN single point, 2 runs (6 atoms): 5 s (100 k-points) and 10 s (338 k-points) on 4 vCPUs (AMD EPYC).", "r²SCAN single point with band energies, 2 runs (6 atoms, 169 k-points): 7 s (bands at 3 k-points) and 10 s (bands at 88 k-points) on 4 vCPUs (AMD EPYC).", "r²SCAN+SOC single point with band energies, 3 runs (6 atoms, 128 k-points): from 7 s (bands at 29 k-points) to 12 s (bands at 51 k-points) on 16 vCPUs (AMD EPYC), summing to 29 s.", "r²SCAN+SOC single point with band energies, 2 runs (6 atoms, 128 k-points): 12 s (bands at 3 k-points) and 13 s (bands at 8 k-points) on 4 vCPUs (AMD EPYC).", "Gaussian-process model of a hybrid's correction to the bands, 3 runs: 1 to 2 s each on 4 vCPUs (AMD EPYC), summing to 5 s.", "HSE06+SOC single point with band energies, 2 runs (6 atoms, 49 k-points, light settings): 57 s (bands at 12 k-points) and 1.7 min (bands at 18 k-points) on 16 vCPUs (AMD EPYC).", "r²SCAN+SOC single point with band energies, 2 runs (6 atoms, 128 k-points): 25 s (bands at 124 k-points) and 25 s (bands at 123 k-points) on 16 vCPUs (Intel Xeon).", "BoltzTraP2, band interpolation and Boltzmann transport, 3 runs (6 atoms, 5 bands): from 22 s (194 irreducible k-points) to 29 s (334 irreducible k-points) on 4 vCPUs (AMD EPYC), summing to 74 s.", "BoltzTraP2, band interpolation and search for valleys (6 atoms, 5 bands, 93 irreducible k-points): 14 s on 4 vCPUs (AMD EPYC).", "Together these used 73 vCPU-minutes."]}}